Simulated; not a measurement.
{"formula": "Y3Co8Ni", "space_group": "R-3m", "property": "magnetic moments under pressure", "method": {"name": "r²SCAN, from cells of slightly less and more volume with the shape and atoms relaxed, at 0 K", "program": "dft", "known_error": "In our tests of r²SCAN on three strongly magnetic metals, the net moment's fall with pressure was within 12% of the measured one in two of them, but three times too small in YFe₂, and in 29 crystals whose d ln m/d ln V was 1 or more, another meta-GGA found no magnetic order in half, and typically differed by a factor of two in the rest."}, "notes": ["The remaining notes are on the crystal's structure and ground state.", "r²SCAN puts the magnetic metals Cr, Fe and Co too low in energy beside many of their compounds, so one that has been made can seem unstable, most of all where that element is among its competing phases.", "r²SCAN can give a metal moments that are too large, or that the real one lacks, and can choose the wrong order."], "caution": "The crystal's structure or ground state is in some doubt; see the notes after the results.", "structure": {"cell": {"a": 5.005, "c": 24.398}, "sites": [["Y", "3a", 0, 0, 0], ["Y", "6c", 0, 0, 0.1407], ["Co", "6c", 0, 0, 0.3258], ["Co", "18h", 0.1587, 0.8413, 0.4127], ["Ni", "3b", 0, 0, 0.5]], "relaxed_in": "r²SCAN", "starting_structure": "a calculated one from the Open Quantum Materials Database"}, "values": {"log_moment_slope_with_log_volume": 0.87, "hydrostatic_bulk_modulus_GPa": 115}, "ground_state": {"method": "r²SCAN", "program": "dft", "energy_above_hull_meV_per_atom": 51, "magnetic_order": "ferromagnetic", "kind_of_order_is_decided_in_this_method": false}, "notes_on_the_results": {"notes": ["With 2% less and more volume (steps of 0.02 in ln V), and the shape and atoms relaxed, in the same magnetic order, the pressure changes by +2.34 and −2.28 GPa, which is a bulk modulus of 115 GPa. Each 1% of volume changes a by 0.40% and c by 0.20%.", "The integral of the spin density's size, which is 1.46 μB per atom, changes by −1.78% when squeezed and by +1.70% when stretched, so d ln m/d ln V is 0.87. The net moment changes by −0.185 and +0.163 μB per formula unit.", "The remaining notes are on the crystal's structure and ground state.", "The magnetic order is undecided, since the lowest states are too close to rank with confidence."]}, "run_times": {"this_property": ["r²SCAN relaxation in a fixed cell, 7 runs (12 atoms, 500 k-points, spin-polarised): from 13 s (2 steps) to 84 s (5 steps) on 16 vCPUs, summing to 5.4 min."]}}